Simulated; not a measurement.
{"formula": "PrOs2", "space_group": "Fd-3m", "property": "optical response and colour of a metal", "method": {"name": "r²SCAN", "program": "our DFT code", "known_error": "In our tests on 21 metals, its reflectance near 633 nm missed the measured one by 4 percentage points in the median, but by 19 to 28 in copper, TiN and AuAl₂, and in an earlier test by 38 in VN."}, "notes": ["The spectrum is that of independent particles, without local fields or spin–orbit coupling. The free electrons' damping isn't calculated, but taken as 0.1 eV. The transitions between bands are smeared by 0.1 eV, and their lifetimes, which would smooth peaks and dips, are left out.", "A reflectance is a flat surface's at normal incidence, and the colour is that of its mirror reflection in daylight. They and ε are means over polarisations. The film is free-standing and has that mean ε, and the sunlight is AM1.5G. The sphere is far smaller than the wavelength, and a value for a range is a mean over photon energy. The dip is the lowest clear local minimum from 390 to 750 nm, and its place is only rough.", "The 4f electrons of Pr are held in the core, so every transition from or to them is missing.", "The lowest plasmon is taken as the first energy at which ε₁ rises through zero with an ε₂ under 2, or under 5 if that zero is sharp. The strongest peak of energy loss can lie far higher. Over 8 eV ε₁ often grazes zero, so the plasmon can be many eV wide, and another zero could have counted. Its energy hasn't been tested against measurement.", "The remaining notes are on the crystal's structure and ground state.", "A real form can lie above another if it is made at high pressure or temperature. DFT can also misrank two forms, as r²SCAN puts rutile above anatase, and hcp Co above bcc.", "Pr is calculated as trivalent, with its 4f electrons held in the core, so their moment and levels are left out. Its PAW file is pslibrary's, regenerated with an added f projector that was set by agreement with VASP.", "The ground state's values with spin–orbit coupling are our DFT code's without it, plus the changes that VASP finds in r²SCAN, since our DFT code can't add it with our PAW files that hold 4f electrons in the core."], "caution": "The crystal's structure or ground state is in some doubt; see the notes after the results.", "structure": {"origin_choice": 2, "cell": {"a": 7.698}, "sites": [["Pr", "8a", 0.125, 0.125, 0.125], ["Os", "16d", 0.5, 0.5, 0.5]], "relaxed_in": "r²SCAN", "starting_structure": "a measured one from the Crystallography Open Database"}, "values": {"unscreened_plasma_energy_of_free_electrons_eV": 4.12, "lowest_plasmon_eV": 14.57, "interband_onset_eV": null, "reflectance_percent": {"450 nm": 71, "550 nm": 65, "633 nm": 74, "650 nm": 75}, "permittivity_at_633_nm": {"ε1": -21, "ε2": 37}, "dip_in_reflectance": {"wavelength_nm": 520, "reflectance_percent": 64}, "interband_ε2": {"0.5 eV": 80, "0.75 eV": 51, "1 eV": 49, "1.25 eV": 46, "1.5 eV": 54, "2 eV": 33, "3 eV": 13, "5 eV": 9.0}, "plasmonic_quality_−ε1/ε2_at_633_nm": 0.56, "colour_CIELAB": {"L*": 85, "a*": 5, "b*": -2, "C*": 6}, "sunlight_absorbed_by_an_opaque_piece_percent": 33, "daylight_through_a_10_nm_film_percent": 13, "absorption_of_a_small_sphere_in_water_um2_per_um3": {"400 to 700 nm": 9.9, "700 to 1350 nm": 2.5}, "mean_interband_ε2_from_800_to_2500_nm": 52}, "ground_state": {"method": "r²SCAN", "program": "our DFT code", "energy_above_hull_meV_per_atom": 41, "magnetic_order_without_4f_moments": "none"}, "notes_on_the_results": {"notes": ["The mean ε₁ first rises through zero at 0.78 eV, but with an ε₂ of 53 that is too damped to count as a plasmon. The lowest zero that is sharp, or has little loss, is the plasmon at 14.57 eV.", "Up to 8 eV, the mean ε₂ of the transitions between bands has a local peak of 60 at 1.7 eV. It is already over 1 at 0.3 eV, the lowest energy that is looked at, so no onset is given. A clear window, in which it stays under 1 just above the plasmon, is looked for only where the plasmon lies under 5 eV.", "The absorption of a small sphere of it in water has no strong, clear peak between 0.5 and 5 eV, but rises to 59 μm² per μm³ by 5 eV. The sphere's plasmon needs ε₁ near −3.5 and a small ε₂.", "The remaining notes are on the crystal's structure and ground state.", "Another structure of this formula, one from the Materials Project in space group P6_3/mmc, lies 32 meV per atom below the crystal."]}, "run_times": {"this_property": ["Our DFT code, r²SCAN single point with independent-particle optics (6 atoms, 8×8×8 k-mesh, 108 bands, k·p interpolation between the k-points): 44 s on 4 vCPUs (AMD EPYC)."]}}